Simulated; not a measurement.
{"formula": "Na2Ni2TiS4", "space_group": "C2/m", "property": "plasma frequency and Fermi velocity", "method": {"name": "r²SCAN", "program": "The DFT code and BoltzTraP2 26.3.1", "known_error": "In our tests on 28 metals, its plasma frequencies missed the measured ones by 13% in the median and were mostly too high, most of all in the magnets Fe and FeSn, at 1.7 and 2.6 times the measured."}, "notes": ["BoltzTraP2 interpolated the bands from 1039 irreducible k-points. The sums over the Fermi surface are at 300 K, without spin–orbit coupling. The plasma frequency is Drude's, unscreened. All electrons are taken to have one mean free path λ, which isn't calculated. Correlations that make electrons heavier are left out.", "These are the figures of the magnetic order that is given, and can change much with that order.", "The remaining notes are on the crystal's structure and ground state.", "r²SCAN can give a metal moments that are too large, or that the real one lacks, and can choose the wrong order."], "caution": "The crystal's structure or ground state is in some doubt; see the notes after the results.", "values": {"plasma_frequency_eV": 1.75, "rms_fermi_velocity_1e5_m_per_s": 2.29, "resistivity_times_mean_free_path_1e-16_ohm_m2": 39.8, "lowest_plasma_frequency_eV": 0.71, "highest_plasma_frequency_eV": 2.36, "resistivity_times_mean_free_path_along_best_axis_1e-16_ohm_m2": 23.3, "resistivity_times_mean_free_path_along_worst_axis_1e-16_ohm_m2": 146, "spin_polarisation_of_current_percent": -30}, "structure": {"cell": {"a": 13.262, "b": 3.547, "c": 6.919, "beta": 110.86}, "sites": [["Na", "4i", 0.1325, 0, 0.5566], ["Ni", "4i", 0.3184, 0, 0.0087], ["Ti", "2a", 0, 0, 0], ["S", "4i", 0.2005, 0, 0.1938], ["S", "4i", 0.4865, 0, 0.2388]], "relaxed_in": "r²SCAN", "starting_structure": "a calculated one from the Alexandria database"}, "ground_state": {"method": "r²SCAN", "program": "dft", "energy_above_hull_meV_per_atom": 30, "magnetic_order": "ferrimagnetic", "kind_of_order_is_decided_in_this_method": false}, "notes_on_the_results": {"notes": ["The plasma frequency is 2.36 eV along b, 1.76 at 3° from a and 0.71 at 3° from the normal to the ab plane, with a root mean square of 1.75.", "The resistivity times λ is 23.3 × 10⁻¹⁶ Ω m² along b, 38.9 at 5° from a and 146 at 5° from the normal to the ab plane, with a harmonic mean of 39.8.", "The mean plasma frequency is 1.04 eV for the majority spin and 1.41 eV for the minority spin, which add in squares. In these sums the two spins have 0.09 and 0.29 states per eV and atom, with root-mean-square velocities of 2.83 and 2.10 × 10⁵ m/s. With one relaxation time, the current's spin polarisation is 30%, in favour of the minority spin.", "The remaining notes are on the crystal's structure and ground state.", "The magnetic order is undecided, since the lowest states are too close to rank with confidence."]}, "run_times": {"this_property": ["r²SCAN single point with band energies, 6 runs (9 atoms, 768 k-points, spin-polarised): from 38 s (bands at 519 k-points) to 1.7 min (bands at 320 k-points) on 16 vCPUs (Intel Xeon), summing to 5.3 min.", "BoltzTraP2, band interpolation and Boltzmann transport, 3 runs (9 atoms, 10 bands): from 4 s (144 irreducible k-points) to 12 s (1,039 irreducible k-points) on 4 vCPUs (AMD EPYC), summing to 21 s.", "Together these used 86 vCPU-minutes."]}}